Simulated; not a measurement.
{"formula": "K3CeBr6", "space_group": "P2_1/c", "property": "electric field gradients and quadrupole couplings", "method": {"name": "r²SCAN+U (U = 1 eV on Ce)", "program": "dft", "known_error": "In our tests on 74 crystals, none a known magnet or with a U, 83 quadrupole couplings lay typically 10% from the measured ones, but small ones can be far off, and in four salts with nearly degenerate d orbitals Fe's Mössbauer splittings were mostly 1.6 to 3 times too large."}, "notes": ["The gradients are for atoms at rest. Vzz is the tensor's principal value of largest size. A coupling is the size of eQVzz/h, for the isotope's tabulated quadrupole moment Q (Stone, IAEA, INDC(NDS)-0833, 2021). A site's number counts its element's sites in the structure's order.", "Spin–orbit coupling is left out, which can move the gradients at and beside Ce. In our tests it moved some heavy elements' by next to nothing, and Bi's in Bi₂Se₃ by over half.", "The gradients are those of the magnetic state, whose order, uneven filling of the orbitals or slight distortion can give a site a gradient or an asymmetry that the structure's symmetry forbids. Where it makes a site's atoms differ, the largest is given. An NQR line leaves out the hyperfine field of that order, which would split it.", "The remaining notes are on the crystal's structure and ground state.", "In our tests on UO₂, CeO₂ and CeF₃, the gap in r²SCAN+U was about 1 to 3 eV too narrow (against the measured gaps in Chen and Kaltsoyannis, J. Phys. Chem. C 126, 11426, 2022; Lukens et al., Chemical Science, 2023; and Itoh et al., Journal of Luminescence, 2009).", "r²SCAN+U can choose the wrong magnetic order, or give one to a crystal that really has none."], "caution": "Some of these results are doubtful; see the notes after them.", "structure": {"cell": {"a": 7.799, "b": 8.484, "c": 13.529, "beta": 123.06}, "sites": [["K", "2a", 0, 0, 0], ["K", "4e", 0.2071, 0.0862, 0.7419], ["Ce", "2d", 0.5, 0, 0.5], ["Br", "4e", 0.1354, 0.177, 0.4395], ["Br", "4e", 0.2546, 0.7108, 0.4204], ["Br", "4e", 0.405, 0.0612, 0.2626]], "relaxed_in": "r²SCAN+U (U = 1 eV on Ce)", "starting_structure": "a calculated one from the Alexandria database"}, "values": {"sites": {"K1": {"Vzz_1e21_V_per_m2": -0.44, "asymmetry": 0.79, "isotope": "39K", "quadrupole_coupling_size_MHz": 0.648, "highest_NQR_line_MHz": 0.356}, "K2": {"Vzz_1e21_V_per_m2": 0.94, "asymmetry": 0.86, "isotope": "39K", "quadrupole_coupling_size_MHz": 1.37, "highest_NQR_line_MHz": 0.766}, "Ce": {"Vzz_1e21_V_per_m2": null}, "Br1": {"Vzz_1e21_V_per_m2": 4.85, "asymmetry": 0.45, "Vzz_axis": "towards a neighbouring Ce", "isotope": "79Br", "quadrupole_coupling_size_MHz": 36.2, "highest_NQR_line_MHz": 18.7}, "Br2": {"Vzz_1e21_V_per_m2": 7.14, "asymmetry": 0.5, "Vzz_axis": "towards a neighbouring Ce", "isotope": "79Br", "quadrupole_coupling_size_MHz": 53.3, "highest_NQR_line_MHz": 27.7}, "Br3": {"Vzz_1e21_V_per_m2": 5.47, "asymmetry": 0.79, "Vzz_axis": "towards a neighbouring Ce", "isotope": "79Br", "quadrupole_coupling_size_MHz": 40.8, "highest_NQR_line_MHz": 22.4}}}, "ground_state": {"method": "r²SCAN+U", "program": "dft", "energy_above_hull_meV_per_atom": 20, "magnetic_order": "ferromagnetic", "kind_of_order_is_decided_in_this_method": false}, "notes_on_the_results": {"notes": ["In 10²¹ V/m², Vzz comes out as +1.39 (asymmetry 0.87) at Ce. That isn't given as a value, since the f shell may be partly filled, and this calculation can't be relied on for which of its orbitals are filled.", "By Löwdin's projections, Br1's p orbital along the axis of Vzz holds 1.80 electrons, and the two across it 1.89 each on average; Br2's p orbital along the axis of Vzz holds 1.80 electrons, and the two across it 1.90 each on average; Br3's p orbital along the axis of Vzz holds 1.80 electrons, and the two across it 1.90 each on average. These counts move charge from anions to cations, so they compare only between sites with like neighbours, and to about 0.03 electron. In our tests an imbalance of under 0.2 electron followed the gradient poorly.", "Where the asymmetry is near 1, Vzz's sign and axis say little.", "The remaining notes are on the crystal's structure and ground state.", "The magnetic order is undecided, since the lowest states are too close to rank with confidence. The spins lie 7.8 Å or more apart and hardly couple, so they would be paramagnetic at all but the lowest temperatures.", "The electrons with a U may settle in several states, and this is the lowest that a search found in this cell."]}, "run_times": {"this_property": ["r²SCAN+U single point with electric field gradients (20 atoms, 60 k-points, spin-polarised): 71 s on 16 vCPUs (Intel Xeon).", "r²SCAN+U single point (20 atoms, 60 k-points, spin-polarised): 84 s on 16 vCPUs (Intel Xeon).", "Together these used 41 vCPU-minutes."]}}